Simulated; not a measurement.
{"material": "amorphous SiO₂/largely crystalline HfO₂ with an oxide layer of 50% Mg and 50% Sr", "family": "dipole layers between amorphous silica and largely crystalline hafnia", "design": {"dopant": "Mg", "codopant": "Sr", "share": 50}, "added_cations_1e14_per_cm2": {"Mg": 3.63, "Sr": 3.63}, "method": "Learned potentials made this structure. NEP89 quenched the two films, and PET-MAD relaxed them, and then, with every mass set to 25 u, melted the middle of the stack at 5000 K, held it at 3200 K for 4.5 ps, cooled it to 1400 K in 9 ps and then to 100 K, and relaxed it. r²SCAN at 500 eV (PAW, Γ point, dipole correction) then relaxed it for up to 12 steps, towards 0.12 eV/Å. Atoms tagged 0 stayed where the potentials put them, and those tagged 2 moved as one body. The undoped stacks' and crystalline oxides' values were calculated beforehand in the DFT code, with the same PAW files. A threshold shift is the vacuum step of a blank, which is the same stack with a layer of HfO₂, less this stack's.", "check_against_measurements": "This method missed its check: for six elements, differences between mean shifts were 0.32 V off, where 0.25 was allowed and predicting no change gives 0.44. That supports a large change's direction, and not its size. The other quantities are unchecked. Measured with Sr alone, in other stacks: the most negative of five caps of unknown dose (Kirsch et al., Applied Physics Letters, 2008), whose shifts were 0.25 to 0.6 V in size (Sivasubramani et al., VLSI Symposium 2007).", "limits": "There is no silicon channel, gate metal or fixed charge, and the layer was put at the interface by hand. The potentials have no explicit long-range electrostatics. PET-MAD's energies favour large dipoles more than r²SCAN's do, so it probably exaggerates differences between layers. The slab's free faces can set its gap. The melt's height is fixed by an assumed volume for each oxide, which the added thickness mostly repeats.", "note": "This is one small glass. Its step scatters from glass to glass by 0.6 to 1.2 V, depending on the layer, so only the mean of many is a prediction. A state's shares are as the DFT code divides it among the atoms, and another division would give other shares.", "zero_of_the_shifts": "The blank only adds HfO₂ to HfO₂, which should shift nothing, yet its vacuum step lies 0.26 ± 0.05 V from that of the stack with no layer, for an unknown cause. So the zero of these shifts is unsure by about that much, and those from the blank were mostly more negative than the measured ones.", "threshold_shift_of_all_cells_V": {"mean": -0.717, "standard_error": 0.08, "cells": 128, "mean_from_the_stack_with_no_layer": -0.452}, "r2SCAN": {"vacuum_step_hafnia_less_silica_eV": -0.85, "slab_gap_eV": 3.998, "highest_filled_state_shares": {"O": 0.95, "Si": 0.03, "Hf": 0.0, "Sr": 0.01, "Mg": 0.0}, "lowest_empty_state_shares": {"O": 0.54, "Si": 0.05, "Hf": 0.13, "Sr": 0.17, "Mg": 0.11}, "threshold_shift_V": -0.83, "largest_force_left_eV_per_angstrom": 0.096, "dopants": {"Mg": {"effective_coordination_number": 3.82, "oxygen_bond_angstrom": 2.004, "share_of_its_oxygens_on_Si": 0.73, "share_of_its_oxygens_on_Hf": 0.4}, "Sr": {"effective_coordination_number": 5.21, "oxygen_bond_angstrom": 2.523, "share_of_its_oxygens_on_Si": 0.65, "share_of_its_oxygens_on_Hf": 0.47}}, "Si_O_Si_bridges": 38, "oxygens_on_one_Si": 20, "O_O_bonds": 0}, "structure_from_the_learned_potentials": {"cell_angstrom": [10.5, 10.5, 29.0], "elements": "O O Si O O Si O Si Si O O O Si O O O O O O O O O O Si O O O O O Si Si O Si Si O O O O Si O O O O Si Si O Si Si Si O O Si Si O Si O O O Si O O O Si O Si O O Si O O O Si O O Hf O O O Hf O Hf O O O O O O Hf O O Hf O O O O O Hf O Hf O Hf O Hf O Hf Hf O Hf Hf Hf O Hf O O Hf O O Hf O Hf O Hf O O O O O O O O Hf Hf O Hf O O O O Hf O Hf O O O Sr O O Mg O O Sr Mg Mg O O Sr Sr Mg O O", "tags": "1011100100000111101111000110011001011110001000101000001011010010000110101212212112111221121111211222112222122221212121221122122111121112222112121111111111111111", "positions_angstrom": [[2.435, 5.688, 16.488], [4.267, 9.809, 8.927], [2.451, 9.017, 12.188], [6.285, 0.14, 13.022], [8.922, 0.256, 12.342], [1.011, 0.326, 6.88], [6.202, 9.382, 7.007], [7.457, 10.42, 11.897], [4.406, 6.244, 7.348], [1.91, 1.123, 5.778], [3.037, 5.492, 7.739], [6.726, 3.792, 5.319], [10.164, 8.204, 6.767], [1.257, 6.511, 9.892], [5.295, 10.371, 15.445], [3.078, 1.14, 10.3], [8.107, 3.058, 11.855], [7.624, 4.59, 7.737], [1.488, 10.196, 12.794], [7.372, 8.835, 11.526], [3.581, 1.68, 12.79], [2.421, 9.146, 10.57], [8.337, 10.475, 7.997], [10.288, 6.881, 9.308], [7.386, 8.302, 9.046], [1.934, 3.936, 9.56], [7.127, 6.219, 10.911], [5.408, 3.419, 7.601], [9.9, 5.67, 8.303], [0.32, 9.19, 16.191], [3.813, 5.926, 15.664], [10.489, 1.35, 7.585], [3.357, 1.663, 6.305], [1.25, 5.054, 10.593], [8.288, 2.269, 6.665], [10.307, 4.68, 11.064], [2.323, 4.995, 11.86], [1.87, 7.544, 12.546], [7.688, 7.629, 10.482], [9.252, 4.658, 5.815], [2.946, 2.609, 7.586], [0.332, 9.541, 6.154], [3.837, 9.28, 12.988], [2.288, 4.052, 7.914], [7.985, 3.82, 6.347], [8.599, 2.178, 9.301], [7.529, 2.416, 10.515], [4.647, 9.438, 7.386], [2.816, 10.304, 9.472], [0.233, 6.815, 6.132], [1.908, 10.267, 8.104], [6.268, 4.406, 8.59], [8.918, 1.454, 7.904], [4.84, 5.424, 5.983], [2.207, 1.116, 13.473], [10.433, 8.205, 8.381], [0.829, 5.775, 14.013], [6.479, 3.575, 9.956], [7.622, 9.087, 7.66], [9.334, 7.338, 10.539], [4.16, 0.255, 6.533], [5.475, 5.844, 8.557], [6.715, 0.015, 14.669], [4.175, 7.852, 7.139], [10.364, 5.351, 6.77], [8.543, 8.26, 6.608], [1.026, 4.237, 6.913], [2.149, 6.041, 13.151], [3.504, 5.948, 14.047], [4.233, 2.712, 5.389], [6.772, 0.951, 10.764], [5.255, 3.833, 6.004], [0.321, 9.716, 17.766], [6.691, 0.744, 23.621], [7.089, 2.41, 19.497], [6.694, 4.243, 23.631], [1.439, 0.742, 23.621], [0.356, 4.248, 20.029], [2.735, 9.484, 23.252], [7.9, 7.707, 19.121], [6.965, 5.882, 19.459], [9.461, 2.491, 21.862], [5.583, 4.14, 19.908], [0.374, 0.744, 20.006], [8.365, 2.523, 17.884], [9.132, 7.743, 23.673], [6.739, 5.99, 21.669], [3.522, 9.466, 15.3], [0.415, 2.586, 18.06], [6.736, 9.493, 21.664], [1.454, 6.072, 19.583], [5.573, 0.775, 19.975], [2.859, 0.528, 19.579], [5.45, 7.884, 20.059], [6.74, 2.5, 21.667], [1.708, 8.508, 15.632], [9.518, 4.18, 18.237], [1.487, 5.988, 21.669], [2.738, 2.487, 23.255], [6.691, 7.745, 23.622], [7.031, 9.404, 19.651], [8.156, 4.202, 19.857], [7.987, 9.49, 23.247], [4.207, 9.486, 21.862], [0.073, 0.741, 22.147], [7.988, 2.489, 23.251], [0.369, 7.807, 20.096], [7.988, 5.99, 23.254], [2.736, 5.985, 23.256], [0.073, 7.74, 22.148], [3.881, 7.737, 23.679], [4.414, 4.144, 18.189], [3.886, 4.236, 23.681], [9.726, 4.469, 16.076], [5.322, 7.738, 22.151], [5.884, 9.452, 18.005], [4.21, 5.988, 21.868], [4.399, 0.772, 18.287], [1.439, 7.737, 23.624], [0.076, 4.241, 22.152], [2.691, 7.74, 19.125], [4.451, 7.952, 18.23], [9.132, 0.738, 23.672], [9.459, 9.492, 21.856], [7.78, 5.37, 17.668], [3.88, 0.732, 23.674], [1.49, 2.497, 21.668], [8.124, 0.556, 19.459], [2.814, 4.534, 19.348], [2.539, 0.659, 14.983], [0.465, 5.991, 15.994], [5.327, 4.24, 22.155], [5.256, 6.101, 18.252], [1.732, 2.508, 19.478], [5.72, 2.473, 17.917], [4.212, 2.49, 21.868], [1.486, 9.488, 21.665], [9.135, 4.239, 23.675], [5.321, 0.738, 22.149], [9.889, 7.769, 16.006], [1.433, 9.502, 19.513], [1.443, 4.24, 23.63], [10.219, 10.328, 15.259], [9.46, 5.99, 21.865], [7.034, 3.484, 16.034], [3.237, 2.438, 18.021], [7.43, 1.411, 15.007], [2.499, 2.66, 11.412], [1.206, 2.279, 12.994], [4.415, 7.44, 16.062], [9.752, 8.789, 13.417], [8.46, 4.898, 11.328], [4.673, 0.437, 11.907], [3.457, 9.686, 17.367], [7.588, 9.165, 14.74], [9.561, 1.95, 13.94], [7.512, 7.674, 16.589], [9.708, 0.993, 18.31], [0.235, 5.906, 18.043], [4.785, 4.691, 16.117]]}, "structure_after_r2SCAN": {"cell_angstrom": [10.5, 10.5, 29.0], "elements": "O O Si O O Si O Si Si O O O Si O O O O O O O O O O Si O O O O O Si Si O Si Si O O O O Si O O O O Si Si O Si Si Si O O Si Si O Si O O O Si O O O Si O Si O O Si O O O Si O O Hf O O O Hf O Hf O O O O O O Hf O O Hf O O O O O Hf O Hf O Hf O Hf O Hf Hf O Hf Hf Hf O Hf O O Hf O O Hf O Hf O Hf O O O O O O O O Hf Hf O Hf O O O O Hf O Hf O O O Sr O O Mg O O Sr Mg Mg O O Sr Sr Mg O O", "tags": "1011100100000111101111000110011001011110001000101000001011010010000110101212212112111221121111211222112222122221212121221122122111121112222112121111111111111111", "positions_angstrom": [[2.106, 5.627, 16.456], [4.267, 9.809, 8.927], [2.261, 8.957, 12.134], [6.104, 0.112, 12.908], [8.772, 0.235, 12.339], [1.011, 0.326, 6.88], [6.202, 9.382, 7.007], [7.329, 10.385, 11.838], [4.406, 6.244, 7.348], [1.91, 1.123, 5.778], [3.037, 5.492, 7.739], [6.726, 3.792, 5.319], [10.164, 8.204, 6.767], [1.25, 6.483, 9.883], [5.015, 10.274, 15.292], [3.033, 1.066, 10.346], [8.018, 2.98, 11.86], [7.624, 4.59, 7.737], [1.299, 10.16, 12.683], [7.304, 8.781, 11.524], [3.361, 1.661, 12.831], [2.359, 9.07, 10.515], [8.337, 10.475, 7.997], [10.288, 6.881, 9.308], [7.386, 8.302, 9.046], [1.915, 3.91, 9.548], [7.131, 6.188, 10.872], [5.408, 3.419, 7.601], [9.9, 5.67, 8.303], [0.005, 9.127, 16.122], [3.489, 5.898, 15.65], [10.489, 1.35, 7.585], [3.357, 1.663, 6.305], [1.166, 5.014, 10.549], [8.288, 2.269, 6.665], [10.191, 4.644, 10.902], [2.134, 4.944, 11.882], [1.618, 7.511, 12.494], [7.683, 7.609, 10.467], [9.252, 4.658, 5.815], [2.946, 2.609, 7.586], [0.332, 9.541, 6.154], [3.622, 9.213, 12.968], [2.288, 4.052, 7.914], [7.985, 3.82, 6.347], [8.599, 2.178, 9.301], [7.492, 2.353, 10.49], [4.647, 9.438, 7.386], [2.798, 10.251, 9.471], [0.233, 6.815, 6.132], [1.908, 10.267, 8.104], [6.268, 4.406, 8.59], [8.918, 1.454, 7.904], [4.84, 5.424, 5.983], [1.959, 1.074, 13.433], [10.433, 8.205, 8.381], [0.525, 5.742, 13.943], [6.485, 3.568, 9.947], [7.622, 9.087, 7.66], [9.334, 7.369, 10.532], [4.16, 0.255, 6.533], [5.475, 5.844, 8.557], [6.461, -0.063, 14.579], [4.175, 7.852, 7.139], [10.364, 5.351, 6.77], [8.543, 8.26, 6.608], [1.026, 4.237, 6.913], [1.87, 6.017, 13.128], [3.208, 5.953, 14.036], [4.233, 2.712, 5.389], [6.74, 0.894, 10.648], [5.255, 3.833, 6.004], [-0.032, 9.67, 17.686], [6.292, 0.736, 23.557], [6.7, 2.377, 19.436], [6.296, 4.235, 23.567], [1.041, 0.734, 23.558], [-0.043, 4.232, 19.956], [2.337, 9.476, 23.188], [7.491, 7.663, 19.075], [6.581, 5.83, 19.398], [9.062, 2.483, 21.798], [5.198, 4.105, 19.848], [-0.022, 0.733, 19.93], [7.988, 2.498, 17.82], [8.734, 7.735, 23.61], [6.34, 5.982, 21.605], [3.227, 9.407, 15.264], [0.039, 2.567, 17.982], [6.337, 9.485, 21.6], [1.068, 6.064, 19.522], [5.196, 0.759, 19.921], [2.474, 0.481, 19.524], [5.032, 7.924, 20.006], [6.342, 2.492, 21.603], [1.395, 8.438, 15.574], [9.138, 4.156, 18.175], [1.089, 5.98, 21.605], [2.339, 2.479, 23.191], [6.293, 7.736, 23.558], [6.645, 9.38, 19.591], [7.775, 4.171, 19.794], [7.589, 9.482, 23.184], [3.809, 9.478, 21.798], [-0.325, 0.733, 22.084], [7.59, 2.481, 23.188], [-0.031, 7.787, 20.029], [7.59, 5.982, 23.19], [2.338, 5.977, 23.193], [-0.326, 7.732, 22.084], [3.482, 7.729, 23.615], [4.018, 4.124, 18.143], [3.487, 4.228, 23.617], [9.381, 4.431, 15.993], [4.923, 7.73, 22.087], [5.525, 9.43, 17.932], [3.812, 5.98, 21.804], [4.007, 0.761, 18.255], [1.041, 7.729, 23.56], [-0.322, 4.233, 22.088], [2.284, 7.734, 19.034], [4.077, 7.94, 18.196], [8.734, 0.73, 23.609], [9.061, 9.484, 21.792], [7.376, 5.323, 17.596], [3.482, 0.724, 23.611], [1.092, 2.489, 21.604], [7.739, 0.526, 19.381], [2.42, 4.522, 19.299], [2.23, 0.594, 14.943], [0.128, 5.938, 15.942], [4.928, 4.232, 22.092], [4.846, 6.082, 18.246], [1.329, 2.496, 19.42], [5.333, 2.442, 17.856], [3.814, 2.482, 21.804], [1.088, 9.48, 21.601], [8.737, 4.23, 23.611], [4.923, 0.73, 22.085], [9.563, 7.718, 15.928], [1.032, 9.477, 19.466], [1.045, 4.232, 23.566], [9.946, 10.267, 15.168], [9.062, 5.982, 21.801], [6.658, 3.396, 15.971], [2.847, 2.42, 17.999], [7.168, 1.322, 14.967], [2.311, 2.595, 11.403], [0.959, 2.221, 12.921], [4.082, 7.406, 16.043], [9.538, 8.714, 13.345], [8.364, 4.793, 11.282], [4.423, 0.386, 11.951], [3.126, 9.681, 17.284], [7.315, 9.079, 14.642], [9.34, 1.923, 13.984], [7.17, 7.636, 16.528], [9.329, 0.97, 18.24], [-0.139, 5.879, 17.967], [4.456, 4.664, 16.09]]}, "run_times": ["melt and quench of 2 cells with the learned potential PET-MAD, 64 runs (160 atoms): 1,977 to 6,755 s each on 4 vCPUs (AMD EPYC, Intel Xeon).", "r²SCAN relaxation, 128 runs (160 atoms): 87 to 1,146 s each on 16 vCPUs (AMD EPYC, Intel Xeon).", "HSE06 single point, 4 runs (160 atoms): 406 to 487 s each on 16 vCPUs (AMD EPYC)."]}